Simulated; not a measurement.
{"formula": "YOF", "space_group": "P2_1/c", "property": "dielectric response", "method": {"name": "r²SCAN perturbation theory, at 0 K", "program": "dft", "known_error": "In our tests against measurements, in r²SCAN, electronic permittivities of main-group and closed-shell compounds were typically 4% too high (65 crystals), and static ones under 20 were 4% off (85, mostly measured at room temperature)."}, "notes": ["The indices and the reflectance, at normal incidence, hold well below the gap and above the vibrations, and the polarisability is by Clausius and Mossotti's relation. A single permittivity is a mean over directions, and the single index and the reflectance follow from the mean electronic permittivity. The principal indices are listed lowest first, and the birefringence is their spread.", "Tensors have x along a and y in the plane of a and b, and a Born tensor is that of the atom at its site's listed position, with a row for each direction of the field.", "The listed frequencies are harmonic, at Γ and transverse, with each degenerate set given once. Stability away from Γ wasn't calculated.", "The remaining notes are on the crystal's structure and ground state.", "The gap in r²SCAN is typically 20 to 30% too narrow, by our tests."], "values": {"static_permittivity": 9.87, "electronic_permittivity": 3.07, "ionic_permittivity": 6.8, "refractive_index": 1.75, "principal_refractive_indices": [1.677, 1.782, 1.794], "birefringence": 0.116, "reflectance_below_the_gap": 0.075, "electronic_polarisability_Å3_per_formula_unit": 4.14, "static_permittivity_tensor": [[7.59, 0, -0.45], [0, 11.3, 0], [-0.45, 0, 10.7]], "electronic_permittivity_tensor": [[2.82, 0, -0.05], [0, 3.22, 0], [-0.05, 0, 3.17]], "born_charges_e": [{"site": "Y", "mean": 3.59, "tensor": [[3.25, 0.06, -0.01], [0, 3.83, -0.03], [-0.01, -0.07, 3.69]]}, {"site": "O", "mean": -2.26, "tensor": [[-1.56, 0, 0.18], [0.04, -2.64, 0.14], [0.17, 0.23, -2.58]]}, {"site": "F", "mean": -1.33, "tensor": [[-1.69, 0.42, -0.18], [0.42, -1.19, -0.24], [-0.16, -0.24, -1.11]]}], "infrared_active_frequencies_cm-1": [136, 144, 172, 197, 225, 278, 298, 303, 315, 348, 355, 386, 391, 515, 607], "permittivity_that_each_adds": [0.63, 0.54, 0.07, 0.05, 0.63, 0.24, 0.29, 0.01, 0.35, 0.91, 1.62, 1.22, 0.14, 0.06, 0.02], "other_optical_frequencies_cm-1": [62, 162, 177, 182, 191, 201, 243, 273, 293, 307, 313, 332, 334, 399, 409, 510, 525, 611], "highest_polar_longitudinal_frequency_cm-1": 636}, "measured": ["Measured on YOF (orthorhombic): refractive index 1.76 (at 589 nm)."], "structure": {"cell": {"a": 5.607, "b": 5.502, "c": 5.596, "beta": 99.7}, "sites": [["Y", "4e", 0.1953, 0.0245, 0.2863], ["O", "4e", 0.036, 0.7478, 0.51], ["F", "4e", 0.4468, 0.1868, 0.6422]], "relaxed_in": "r²SCAN", "starting_structure": "a calculated one from the Alexandria database"}, "ground_state": {"method": "r²SCAN", "program": "dft", "energy_above_hull_meV_per_atom": 6, "magnetic_order": "none"}, "notes_on_the_results": {"notes": ["Of the 6.80 that the ions add to the mean permittivity, 1.62 comes from the vibration at 355 cm⁻¹ (kinetic energy 70% O, 16% Y and 14% F), 1.22 from that at 386 cm⁻¹ (86% O and 13% Y) and 0.91 from that at 348 cm⁻¹ (60% F, 28% Y and 12% O). The lowest vibration that adds 0.1 or more is at 136 cm⁻¹ (86% F and 10% Y), and adds 0.63. The polar vibrations' mean frequency, weighted by what each adds and taken over inverse squares, is 242 cm⁻¹.", "The lowest optical vibration's kinetic energy is 97% F, and the highest one's 97% O.", "The structure's symmetry forbids piezoelectricity.", "The remaining notes are on the crystal's structure and ground state.", "The crystal lies 6 meV per atom above another structure of this formula, a measured one (COD 2106385) in space group R-3m."]}, "run_times": {"this_property": ["r²SCAN DFPT Γ-point phonons, permittivity and Born charges with their ground state (12 atoms, 60 k-points, further k-points of its own for the field's response): 19 s on 16 vCPUs (AMD EPYC)."]}}